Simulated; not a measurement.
{"formula": "Sc4C2SbS", "space_group": "P-6m2", "property": "Mössbauer parameters", "of": {"nucleus": "121Sb"}, "method": {"name": "r²SCAN", "program": "dft", "known_error": "In our tests its isomer shifts missed 16 measured ones by 0.5 mm/s on average, and its quadrupole couplings missed 83 measured ones of various elements, three of them Sb's, by 10% in the median."}, "notes": ["The parameters are for atoms at rest. Velocities are for the γ ray of 37.13 keV. The coupling is eQVzz, for the ground level's tabulated quadrupole moment Q of −543 mb (Stone, IAEA, INDC(NDS)-0833, 2021).", "The isomer shift is against InSb, from the density at the nucleus by a straight line that is fitted to the measured shifts of 16 sites. In our tests that line put InSb itself at +0.47 mm/s, and not at zero. How well it ranks similar crystals hasn't been tested.", "Spin–orbit coupling is left out, which can move the gradients at and beside Sb. In our tests it moved some heavy elements' by next to nothing, and Bi's in Bi₂Se₃ by over half."], "structure": {"cell": {"a": 3.436, "c": 13.053}, "sites": [["Sc", "2g", 0, 0, 0.366], ["Sc", "2h", "1/3", "2/3", 0.181], ["C", "2i", "2/3", "1/3", 0.2703], ["Sb", "1a", 0, 0, 0], ["S", "1d", "1/3", "2/3", 0.5]], "relaxed_in": "r²SCAN", "starting_structure": "a calculated one from the Open Quantum Materials Database"}, "values": {"sites": {"Sb": {"isomer_shift_mm_per_s": -0.64, "quadrupole_coupling_mm_per_s": 15.42, "Vzz_1e21_V_per_m2": -35.2, "asymmetry": 0, "Vzz_axis": "along c"}}}, "ground_state": {"method": "r²SCAN", "program": "dft", "energy_above_hull_meV_per_atom": 1, "magnetic_order": "none"}, "notes_on_the_results": {"notes": ["By Löwdin's projections, Sb's valence shell holds 1.69 s and 3.69 p electrons, of which the p orbital along the axis of Vzz holds 1.47 electrons, and the two across it 1.11 each on average. These counts move charge from anions to cations, so they compare only between sites with like neighbours, and to about 0.03 electron. In our tests such counts followed large changes of a gradient, but not always those of about 10%. In a few test crystals an s electron was worth about −19 mm/s of shift, and a p electron +1."]}, "run_times": {"this_property": ["r²SCAN single point with electric field gradients (8 atoms, 4,032 k-points): 13 s on 16 vCPUs (AMD EPYC).", "r²SCAN single point with electric field gradients (8 atoms, 1,805 k-points): 22 s on 4 vCPUs (AMD EPYC).", "r²SCAN single point (8 atoms, 784 k-points): 19 s on 4 vCPUs (AMD EPYC).", "Together these used 6.2 vCPU-minutes."]}}